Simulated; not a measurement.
{"material": "amorphous SiO₂/largely crystalline HfO₂ with an oxide layer of 50% Sc and 50% Sr", "family": "dipole layers between amorphous silica and largely crystalline hafnia", "design": {"dopant": "Sr", "codopant": "Sc", "share": 50}, "added_cations_1e14_per_cm2": {"Sc": 3.63, "Sr": 3.63}, "method": "Learned potentials made this structure. NEP89 quenched the two films, and PET-MAD relaxed them, and then, with every mass set to 25 u, melted the middle of the stack at 5000 K, held it at 3200 K for 4.5 ps, cooled it to 1400 K in 9 ps and then to 100 K, and relaxed it. r²SCAN at 500 eV (PAW, Γ point, dipole correction) then relaxed it for up to 12 steps, towards 0.12 eV/Å. Atoms tagged 0 stayed where the potentials put them, and those tagged 2 moved as one body. The undoped stacks' and crystalline oxides' values were calculated beforehand in the DFT code, with the same PAW files. A threshold shift is the vacuum step of a blank, which is the same stack with a layer of HfO₂, less this stack's.", "check_against_measurements": "This method missed its check: for six elements, differences between mean shifts were 0.32 V off, where 0.25 was allowed and predicting no change gives 0.44. That supports a large change's direction, and not its size. The other quantities are unchecked. Measured with Sc alone, in other stacks: −0.05 V for a whole film of its oxide, with fixed charge taken out (Adachi et al., ECS Transactions 11(4), 157, 2007). Measured with Sr alone, in other stacks: the most negative of five caps of unknown dose (Kirsch et al., Applied Physics Letters, 2008), whose shifts were 0.25 to 0.6 V in size (Sivasubramani et al., VLSI Symposium 2007).", "limits": "There is no silicon channel, gate metal or fixed charge, and the layer was put at the interface by hand. The potentials have no explicit long-range electrostatics. PET-MAD's energies favour large dipoles more than r²SCAN's do, so it probably exaggerates differences between layers. The slab's free faces can set its gap. The melt's height is fixed by an assumed volume for each oxide, which the added thickness mostly repeats.", "note": "This is one small glass. Its step scatters from glass to glass by 0.6 to 1.2 V, depending on the layer, so only the mean of many is a prediction. A state's shares are as the DFT code divides it among the atoms, and another division would give other shares.", "zero_of_the_shifts": "The blank only adds HfO₂ to HfO₂, which should shift nothing, yet its vacuum step lies 0.26 ± 0.05 V from that of the stack with no layer, for an unknown cause. So the zero of these shifts is unsure by about that much, and those from the blank were mostly more negative than the measured ones.", "threshold_shift_of_all_cells_V": {"mean": -0.715, "standard_error": 0.079, "cells": 128, "mean_from_the_stack_with_no_layer": -0.45}, "r2SCAN": {"vacuum_step_hafnia_less_silica_eV": -1.456, "slab_gap_eV": 4.296, "highest_filled_state_shares": {"O": 0.95, "Si": 0.01, "Hf": 0.02, "Sr": 0.01, "Sc": 0.01}, "lowest_empty_state_shares": {"O": 0.39, "Si": 0.0, "Hf": 0.59, "Sr": 0.0, "Sc": 0.02}, "threshold_shift_V": -0.189, "largest_force_left_eV_per_angstrom": 0.059, "dopants": {"Sc": {"effective_coordination_number": 5.64, "oxygen_bond_angstrom": 2.11, "share_of_its_oxygens_on_Si": 0.2, "share_of_its_oxygens_on_Hf": 0.9}, "Sr": {"effective_coordination_number": 5.18, "oxygen_bond_angstrom": 2.501, "share_of_its_oxygens_on_Si": 0.78, "share_of_its_oxygens_on_Hf": 0.5}}, "Si_O_Si_bridges": 41, "oxygens_on_one_Si": 14, "O_O_bonds": 0}, "structure_from_the_learned_potentials": {"cell_angstrom": [10.5, 10.5, 29.0], "elements": "O O O O O O Si Si Si O O O Si O Si Si Si Si O O O O O Si O O O Si O O Si O O O Si O O O Si O O Si O O O O O Si Si O Si O O O O O Si O O Si O Si O Si Si Si O O Si O O O O Hf Hf O Hf Hf O O Hf O O O Hf O O O O O O O Hf O Hf O O O O O Hf Hf O O O Hf Hf Hf O Hf O Hf O O O Hf O Hf O O O O O Hf O O O O O Hf O O Hf O Hf O O O Hf O O Hf Hf O O Sr O O O Sc Sr Sr O Sr O O Sc O O Sc O Sc", "tags": "110011000000110100011000011101011011011011000001000010111000010101010111122221121222212121222121212221222112111121121212212111122212111111112212111111111111111111", "positions_angstrom": [[3.178, 4.233, 13.226], [3.326, 4.995, 10.548], [2.245, 6.961, 6.053], [9.739, 0.756, 5.266], [10.39, 1.567, 10.546], [6.894, 9.987, 10.378], [4.377, 3.445, 6.834], [8.325, 4.834, 6.614], [2.793, 5.748, 6.981], [3.972, 4.904, 6.202], [1.731, 2.239, 8.904], [9.006, 8.667, 5.594], [6.96, 9.646, 14.751], [3.2, 9.618, 14.184], [6.05, 4.673, 8.842], [7.532, 0.151, 11.707], [5.438, 9.182, 6.67], [8.047, 7.608, 6.391], [8.058, 1.578, 7.037], [2.217, 2.727, 11.397], [3.666, 7.562, 10.772], [2.16, 9.079, 7.803], [0.265, 2.458, 6.843], [9.608, 6.411, 8.625], [4.755, 3.789, 8.394], [6.819, 3.817, 10.016], [0.507, 6.729, 14.848], [0.068, 0.066, 11.113], [3.973, 8.956, 5.995], [9.117, 4.749, 12.378], [6.451, 1.424, 6.914], [7.142, 1.737, 11.709], [10.282, 9.325, 17.76], [10.213, 9.863, 7.473], [10.284, 5.264, 11.362], [0.286, 4.087, 10.352], [1.187, 9.284, 5.396], [5.536, 6.037, 9.568], [7.81, 5.067, 13.257], [9.506, 5.06, 7.727], [9.532, 6.231, 10.246], [3.372, 3.875, 11.69], [5.422, 9.258, 8.313], [1.712, 4.614, 7.453], [3.032, 2.526, 6.72], [6.487, 8.022, 6.264], [5.645, 2.652, 6.202], [3.913, 6.344, 9.798], [9.346, 2.083, 6.177], [3.34, 6.514, 8.293], [2.411, 8.58, 6.267], [6.914, 4.845, 7.461], [6.872, 10.005, 13.096], [8.411, 7.38, 8.0], [0.405, 9.443, 9.946], [9.096, 10.273, 11.765], [1.023, 2.669, 10.291], [0.404, 7.352, 8.396], [8.251, 6.157, 5.677], [1.647, 2.975, 7.475], [6.047, 0.08, 6.111], [1.904, 9.978, 15.102], [5.942, 1.275, 8.447], [6.366, 3.132, 11.417], [10.173, 9.781, 5.852], [5.576, 10.455, 9.422], [8.738, 3.546, 5.693], [4.432, 0.13, 10.492], [0.667, 8.96, 8.417], [6.654, 4.092, 12.684], [1.298, 10.467, 12.095], [8.307, 8.758, 15.143], [2.899, 6.243, 16.196], [2.112, 4.453, 22.202], [9.109, 4.447, 22.208], [0.36, 0.312, 21.91], [0.365, 7.037, 23.303], [4.027, 8.282, 19.45], [5.6, 9.521, 20.04], [7.363, 5.562, 21.923], [8.916, 0.326, 18.292], [7.363, 0.313, 21.917], [5.614, 5.893, 23.734], [0.344, 3.033, 21.719], [3.861, 1.784, 23.303], [0.189, 4.167, 17.951], [2.11, 0.644, 23.72], [7.452, 9.464, 18.032], [5.608, 3.081, 23.687], [9.721, 1.611, 16.786], [2.12, 8.337, 23.666], [3.879, 8.286, 21.714], [0.356, 1.785, 23.302], [9.022, 7.065, 19.627], [3.87, 7.039, 23.302], [7.933, 4.826, 14.865], [9.115, 8.334, 23.68], [9.182, 9.613, 20.07], [2.116, 5.897, 23.726], [2.103, 3.083, 23.669], [5.615, 9.698, 22.198], [10.37, 8.235, 15.914], [9.111, 0.639, 23.728], [3.864, 0.313, 21.908], [5.62, 8.335, 23.678], [0.253, 8.327, 19.487], [9.229, 5.614, 18.333], [5.614, 4.448, 22.211], [1.972, 8.805, 16.26], [3.76, 2.882, 19.518], [2.073, 4.171, 20.063], [5.42, 5.442, 18.329], [5.606, 0.638, 23.726], [8.846, 6.782, 16.717], [0.397, 9.639, 14.572], [7.359, 1.785, 23.31], [0.688, 6.704, 18.27], [9.11, 9.698, 22.201], [2.034, 1.029, 15.558], [9.118, 5.891, 23.732], [3.869, 3.034, 21.721], [5.768, 6.247, 16.518], [3.867, 5.561, 21.918], [1.079, 2.325, 16.665], [9.31, 1.759, 19.662], [3.865, 4.064, 17.89], [7.426, 4.543, 18.074], [9.102, 3.082, 23.686], [7.357, 3.032, 21.725], [2.113, 9.702, 22.194], [4.435, 8.949, 17.598], [0.361, 5.559, 21.917], [2.142, 5.313, 17.732], [2.129, 9.038, 19.935], [0.327, 3.05, 19.676], [9.165, 4.316, 20.071], [4.744, 2.953, 11.514], [5.863, 8.404, 14.887], [7.3, 6.814, 15.422], [5.548, 3.974, 19.948], [0.359, 8.284, 21.717], [7.367, 7.038, 23.309], [2.101, 5.568, 14.374], [7.369, 8.283, 21.72], [5.879, 6.97, 19.469], [7.567, 2.686, 16.043], [3.518, 6.422, 18.81], [7.271, 6.602, 13.305], [1.749, 2.076, 18.535], [7.504, 3.03, 19.594], [5.39, 7.872, 12.38], [1.778, 8.118, 12.268], [7.203, 1.598, 18.201], [3.474, 0.868, 12.457], [4.496, 1.294, 18.825], [1.676, 4.062, 15.882], [7.357, 8.316, 19.679], [6.597, 0.409, 15.664], [0.968, 5.839, 12.276], [3.846, 7.982, 15.682], [3.405, 6.991, 13.846], [5.721, 0.03, 17.923]]}, "structure_after_r2SCAN": {"cell_angstrom": [10.5, 10.5, 29.0], "elements": "O O O O O O Si Si Si O O O Si O Si Si Si Si O O O O O Si O O O Si O O Si O O O Si O O O Si O O Si O O O O O Si Si O Si O O O O O Si O O Si O Si O Si Si Si O O Si O O O O Hf Hf O Hf Hf O O Hf O O O Hf O O O O O O O Hf O Hf O O O O O Hf Hf O O O Hf Hf Hf O Hf O Hf O O O Hf O Hf O O O O O Hf O O O O O Hf O O Hf O Hf O O O Hf O O Hf Hf O O Sr O O O Sc Sr Sr O Sr O O Sc O O Sc O Sc", "tags": "110011000000110100011000011101011011011011000001000010111000010101010111122221121222212121222121212221222112111121121212212111122212111111112212111111111111111111", "positions_angstrom": [[3.369, 4.201, 13.132], [3.349, 4.986, 10.476], [2.245, 6.961, 6.053], [9.739, 0.756, 5.266], [10.399, 1.614, 10.556], [7.119, 9.988, 10.186], [4.377, 3.445, 6.834], [8.325, 4.834, 6.614], [2.793, 5.748, 6.981], [3.972, 4.904, 6.202], [1.731, 2.239, 8.904], [9.006, 8.667, 5.594], [7.024, 9.669, 14.525], [3.31, 9.592, 13.987], [6.05, 4.673, 8.842], [7.656, 0.15, 11.558], [5.438, 9.182, 6.67], [8.047, 7.608, 6.391], [8.058, 1.578, 7.037], [2.259, 2.751, 11.364], [3.652, 7.587, 10.695], [2.16, 9.079, 7.803], [0.265, 2.458, 6.843], [9.608, 6.411, 8.625], [4.755, 3.789, 8.394], [6.9, 3.848, 9.964], [0.597, 6.744, 14.609], [0.152, 0.111, 11.085], [3.973, 8.956, 5.995], [9.192, 4.672, 12.284], [6.451, 1.424, 6.914], [7.261, 1.727, 11.542], [10.385, 9.376, 17.456], [10.213, 9.863, 7.473], [10.335, 5.254, 11.286], [0.333, 4.116, 10.243], [1.187, 9.284, 5.396], [5.553, 6.041, 9.57], [7.865, 5.048, 13.107], [9.506, 5.06, 7.727], [9.533, 6.246, 10.241], [3.463, 3.856, 11.592], [5.422, 9.258, 8.313], [1.712, 4.614, 7.453], [3.032, 2.526, 6.72], [6.487, 8.022, 6.264], [5.645, 2.652, 6.202], [3.927, 6.347, 9.774], [9.346, 2.083, 6.177], [3.34, 6.514, 8.293], [2.411, 8.58, 6.267], [6.914, 4.845, 7.461], [6.917, 10.029, 12.896], [8.411, 7.38, 8.0], [0.436, 9.46, 9.934], [9.206, 10.274, 11.762], [1.048, 2.693, 10.281], [0.404, 7.352, 8.396], [8.251, 6.157, 5.677], [1.647, 2.975, 7.475], [6.047, 0.08, 6.111], [1.989, 9.966, 14.862], [5.942, 1.275, 8.447], [6.445, 3.099, 11.322], [10.173, 9.781, 5.852], [5.695, 10.43, 9.407], [8.738, 3.546, 5.693], [4.676, 0.011, 10.61], [0.667, 8.96, 8.417], [6.732, 3.984, 12.645], [1.444, 10.546, 11.979], [8.385, 8.806, 14.876], [2.98, 6.266, 15.95], [2.236, 4.476, 21.858], [9.233, 4.47, 21.864], [0.484, 0.335, 21.566], [0.489, 7.06, 22.959], [4.14, 8.308, 19.132], [5.724, 9.564, 19.696], [7.487, 5.585, 21.579], [9.01, 0.358, 17.965], [7.487, 0.336, 21.573], [5.738, 5.916, 23.39], [0.468, 3.056, 21.375], [3.985, 1.807, 22.959], [0.28, 4.185, 17.617], [2.234, 0.667, 23.376], [7.56, 9.487, 17.694], [5.733, 3.104, 23.343], [9.788, 1.635, 16.445], [2.244, 8.36, 23.322], [4.003, 8.309, 21.371], [0.48, 1.808, 22.958], [9.143, 7.101, 19.312], [3.994, 7.062, 22.958], [8.024, 4.886, 14.714], [9.24, 8.357, 23.336], [9.288, 9.652, 19.736], [2.24, 5.92, 23.382], [2.228, 3.106, 23.325], [5.74, 9.722, 21.854], [10.449, 8.237, 15.658], [9.236, 0.662, 23.384], [3.989, 0.336, 21.564], [5.744, 8.358, 23.334], [0.367, 8.365, 19.158], [9.343, 5.647, 18.023], [5.739, 4.471, 21.867], [2.049, 8.824, 16.034], [3.872, 2.911, 19.191], [2.177, 4.206, 19.709], [5.522, 5.477, 18.033], [5.731, 0.661, 23.382], [8.912, 6.852, 16.458], [0.504, 9.607, 14.289], [7.483, 1.808, 22.966], [0.785, 6.739, 17.943], [9.235, 9.721, 21.857], [2.102, 1.042, 15.233], [9.242, 5.914, 23.388], [3.993, 3.057, 21.378], [5.824, 6.304, 16.238], [3.991, 5.584, 21.574], [1.148, 2.344, 16.34], [9.416, 1.791, 19.326], [3.992, 4.096, 17.575], [7.528, 4.58, 17.766], [9.227, 3.105, 23.342], [7.481, 3.055, 21.381], [2.238, 9.726, 21.851], [4.538, 8.979, 17.29], [0.486, 5.582, 21.573], [2.245, 5.316, 17.467], [2.245, 9.076, 19.612], [0.424, 3.069, 19.341], [9.286, 4.348, 19.739], [4.822, 2.927, 11.355], [5.941, 8.43, 14.642], [7.365, 6.865, 15.17], [5.663, 4.0, 19.629], [0.483, 8.307, 21.373], [7.492, 7.062, 22.965], [2.209, 5.579, 14.144], [7.493, 8.306, 21.376], [5.985, 7.012, 19.156], [7.618, 2.701, 15.738], [3.619, 6.448, 18.524], [7.316, 6.573, 13.055], [1.837, 2.092, 18.195], [7.608, 3.072, 19.262], [5.457, 7.979, 12.136], [1.79, 8.151, 12.156], [7.295, 1.625, 17.894], [3.592, 0.927, 12.45], [4.584, 1.322, 18.507], [1.786, 4.063, 15.595], [7.474, 8.345, 19.342], [6.625, 0.433, 15.422], [1.056, 5.798, 12.162], [3.939, 7.985, 15.433], [3.5, 6.998, 13.611], [5.816, 0.058, 17.616]]}, "run_times": ["melt and quench of 2 cells with the learned potential PET-MAD, 64 runs (162 atoms): 1,805 to 4,701 s each on 4 vCPUs (AMD EPYC, Intel Xeon).", "r²SCAN relaxation, 128 runs (162 atoms): 118 to 1,779 s each on 16 vCPUs (AMD EPYC, Intel Xeon).", "HSE06 single point, 4 runs (162 atoms): 430 to 992 s each on 16 vCPUs (AMD EPYC, Intel Xeon)."]}